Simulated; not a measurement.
{"formula": "Fr2PtBi2", "space_group": "Cmcm", "property": "relaxed structure and formation energy", "method": {"name": "r²SCAN+rVV10", "program": "dft", "known_error": "On compounds with a large volume per atom in our tests, it missed measured formation enthalpies by 0.06 eV per atom and volumes by 1.7% on average."}, "notes": ["A learned potential took the relaxation's first steps, and DFT finished it. No distortion of lower symmetry was looked for, except any that an order of spins or orbitals brings, so the crystal may be unstable against one.", "The values with spin–orbit coupling rest on a further run, with no atom moved. All the others leave it out. In our tests on four compounds of Pb, formation energies lay 0.12 eV per atom below measured enthalpies on average without the coupling, and 0.03 below with it.", "The hull is built from a list of measured and predicted phases of these elements, in the same method. Most of those were relaxed by a learned potential and then loosely by DFT, which in a few left the potential's cell as it was.", "A label such as Fr1 counts that element's sites, in the structure's order.", "Our list of phases has no other structure of this formula, so none was compared.", "Nearly all the compounds of Fr from which the hull is built are copies of like elements' compounds, so a missing competing phase is likelier than usual.", "Francium has no stable isotope, so this crystal is radioactive.", "Without spin–orbit coupling, the gap in r²SCAN+rVV10 of a compound of Pb, Bi or Po can be far wider than the real one, as it is in PbTe and Bi₂Te₃."], "caution": "Some of these results are doubtful; see the notes after them.", "structure": {"cell": {"a": 7.69, "b": 15.227, "c": 7.11}, "sites": [["Fr", "4c", 0, 0.1935, 0.25], ["Fr", "4c", 0, 0.6094, 0.25], ["Pt", "4a", 0, 0, 0], ["Bi", "8g", 0.1933, 0.903, 0.25]], "relaxed_in": "r²SCAN+rVV10", "before_relaxation": {"source": "a guess, made by putting other elements into another crystal's structure, with its cell estimated from like compounds, by learned potentials and a fit to DFT's volumes", "space_group": "Cmcm", "cell": {"a": 7.932, "b": 15.345, "c": 7.257}, "sites": [["Fr", "4c", 0, 0.194, 0.25], ["Fr", "4c", 0, 0.6066, 0.25], ["Pt", "4a", 0, 0, 0], ["Bi", "8g", 0.1889, 0.9, 0.25]]}}, "values": {"formation_energy_eV_per_atom": -0.436, "energy_above_hull_meV_per_atom": 0, "band_gap_eV": 0.59, "gap_is_direct": false, "least_direct_gap_eV": 0.63, "density_g_per_cm3": 8.45, "volume_Å3_per_atom": 41.62, "magnetic_order": "none", "formation_energy_with_spin_orbit_eV_per_atom": -0.408, "band_gap_with_spin_orbit_eV": 0.51, "least_direct_gap_with_spin_orbit_eV": 0.65, "dimensions_of_bonding": 3, "is_polar": false, "nearest_neighbours_Å": {"Pt–Bi": 2.75, "Fr–Pt": 3.44, "Fr–Bi": 3.93}, "neighbours": {"Fr1": "2 Pt at 3.44 Å (62° apart), 6 Bi (2 at 3.97 and 4 at 4.12 Å) and 4 Fr (2 at 4.05 and 2 at 4.65 Å) [2 more Bi at 4.67 Å]", "Fr2": "8 Bi (2 at 3.93, 4 at 4.27 and 2 at 4.71 Å), 4 Fr (2 at 4.05 and 2 at 4.65 Å) and 4 Pt at 4.55 Å", "Pt": "4 Bi at 2.75 Å and 2 Fr at 3.44 Å", "Bi": "2 Pt at 2.75 Å, 1 Bi at 2.97 Å and 8 Fr at 3.93 to 4.71 Å [3 more Bi at 4.62 to 4.72 Å]"}, "shortest_distances_of_other_pairs_Å": {"Pt–Pt": 3.55}, "lowest_mixture_of_other_formulas": [{"formula": "FrPt2Bi2", "space_group": "C2/m", "share_of_atoms": 0.5, "formation_energy_eV_per_atom": -0.341, "structure_is_by_analogy": true}, {"formula": "Fr2Bi", "space_group": "Pnma", "share_of_atoms": 0.3, "formation_energy_eV_per_atom": -0.481, "structure_is_by_analogy": true}, {"formula": "FrBi", "space_group": "P2_1/c", "share_of_atoms": 0.2, "formation_energy_eV_per_atom": -0.482, "structure_is_by_analogy": true}], "energy_above_that_mixture_meV_per_atom": -25}, "notes_on_the_results": {"notes": ["With a gap as narrow as this crystal's, r²SCAN+rVV10 can put the wrong valley lowest, as it does in Ge.", "The formation energy is relative to bcc Fr (a calculated form, as the solid has never been made), fcc Pt and rhombohedral Bi.", "The relaxed crystal is itself among the listed phases, one built by analogy with a form of Cs₂PdBi₂.", "No moments survive from a start with parallel spins.", "The band gap is indirect, from a point near k = (0.43, 0.54, 0.41) to a point near k = (0.47, 0, 0). The least direct gap lies at a point near k = (0.46, 0.02, 0.01). Here k is in the reciprocal axes of the conventional cell.", "Spin–orbit coupling changes the gap by at most a third, and on average narrows the direct gaps by under a third of the least one, so the bands are taken not to be inverted by it."]}, "run_times": {"relaxation_and_ground_state": ["The learned potential PET-MAD, first guess at the structure, which DFT may not use (10 atoms): 8 s on 4 vCPUs (AMD EPYC).", "r²SCAN+rVV10 single point, 3 runs (10 atoms): from 46 s (36 k-points) to 94 s (128 k-points) on 4 vCPUs, summing to 3.3 min.", "r²SCAN+rVV10 relaxation, 2 runs (10 atoms): 41 s (90 k-points, 2 steps) and 1.9 min (48 k-points, 9 steps) on 16 vCPUs (Intel Xeon).", "r²SCAN+rVV10 single point with band energies, 3 runs (10 atoms, 48 k-points): from 20 s (bands at 45 k-points) to 28 s (bands at 77 k-points) on 16 vCPUs (Intel Xeon), summing to 72 s.", "r²SCAN+rVV10+SOC single point with band energies, 2 runs (10 atoms, 36 k-points): 72 s (bands at 13 k-points) and 17 min (with a search for the band edges over many further k-points) on 16 vCPUs.", "Together these used 6.2 vCPU-hours."]}}